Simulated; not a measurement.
{"formula": "Ca2Ag5Zn2", "space_group": "P4/mmm", "property": "orbital make-up of the electronic states", "method": {"name": "r²SCAN, with Löwdin's projections of the states", "program": "our DFT code", "known_error": "In our tests on 61 crystals, our DFT code and VASP agreed within 0.05 eV on a centre and 1 point on a share nine times in ten, but another choice of orbitals often changes a share by 10 to 60% of itself, and typically moves a centre by 0.1 eV, or by 0.3 for an early metal's d and 0.7 for a metal's p."}, "notes": ["Our DFT code projects the states on free atoms' orbitals, made orthogonal by Löwdin's method, and our own script averages over energy, so counts and shares are approximate.", "A shell's centre is the mean energy of the middle 80% of its filled states, over all its element's atoms, and its marks are the means around their 10% and 90% points. Its count includes its share of the bonds, so a formally empty shell has one too.", "In our tests against measurement (in arXiv:1505.05245 and arXiv:2007.11150), r²SCAN put the d states of Zn and Cd 1.6 to 3.2 eV too high.", "Energies are from the Fermi level, and states are counted down to −12 eV, or −17 for Zn 3d. A shell may have gaps between its marks, so its centre is a mean and needn't be a level. Weight in a distant band can pull a mark far out, and the centre too.", "Densities of states are of both spins, and are converged to about 5%, except beside narrow peaks and in dips. Those at the Fermi level are averaged over about 0.1 eV, so beside a steep edge they take in its tail.", "The empty d shell of Ca is projected on for the shares, and not for the counts.", "The d shell of Ca is wide enough to take in part of the neighbours' states, so its weight at the Fermi level can be too high."], "caution": "Some of these results are doubtful; see the notes after them.", "structure": {"cell": {"a": 4.326, "c": 9.689}, "sites": [["Ca", "1a", 0, 0, 0], ["Ca", "1b", 0, 0, 0.5], ["Ag", "1c", 0.5, 0.5, 0], ["Ag", "4i", 0, 0.5, 0.2228], ["Zn", "2h", 0.5, 0.5, 0.3739]], "relaxed_in": "r²SCAN", "starting_structure": "a calculated one from the Alexandria database"}, "values": {"filled_shells": {"Ag 4d": {"electrons_per_atom": 9.9, "centre_eV": -5.09, "lower_mark_eV": -6.0, "upper_mark_eV": -4.3}, "Zn 3d": {"electrons_per_atom": 10.0, "centre_eV": -7.56, "lower_mark_eV": -7.9, "upper_mark_eV": -6.9}}, "states_at_the_fermi_level_per_eV_per_atom": 0.36, "mean_states_per_eV_per_atom_in_ranges_from_the_fermi_level": {"−1.5 to 0 eV": 0.32, "−0.3 to 0 eV": 0.37, "0 to 0.3 eV": 0.38, "0 to 1.5 eV": 0.42}, "shares_at_the_fermi_level_percent": {"Ca 3d": 28, "Ag 4d": 5, "the rest": 67}, "states_at_the_fermi_level_per_eV_per_atom_of_its_element": {"Ca 3d": 0.45, "Ag 4d": 0.033, "Zn 3d": 0.006}}, "ground_state": {"method": "r²SCAN", "program": "our DFT code", "energy_above_hull_meV_per_atom": 59, "magnetic_order": "none"}, "notes_on_the_results": {"notes": ["Within 1.5 eV of the Fermi level the density of states, per eV and atom and averaged over about 0.1 eV, is highest (0.49) at the upper end of that range. Within 1.5 eV of the Fermi level it is lowest (0.23) at −1.25 eV.", "The rest of the states lies in shells that aren't named, such as most elements' outer s, or in no orbital, as between the atoms. At the Fermi level it is so large that the named shells are a poor description. Most metals' empty p shells aren't projected on, so their neighbours' counts and shares take in part of that weight."]}, "run_times": {"this_property": ["Our DFT code, r²SCAN single point with density of states, 2 runs (9 atoms, 256 k-points, 1,575-point k-mesh for the density of states): 14 to 16 s each on 16 vCPUs (AMD EPYC).", "Of these, the runs added for the analysis of the shells (methods run: r²SCAN) used 3.7 vCPU-minutes.", "Of these, the runs added for the analysis of the Fermi level (methods run: r²SCAN) used 4.3 vCPU-minutes.", "A calculation may also rest on runs that weren't added for it."]}}